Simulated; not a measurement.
{"formula": "CaAg2Te2", "space_group": "P-3m1", "property": "effective masses", "method": {"name": "r²SCAN+rVV10 without spin–orbit coupling or phonons, as the bare bands' conductivity masses, averaged over each edge's carriers at 300 K", "program": "The DFT code and BoltzTraP2 26.3.1", "known_error": "In our tests against HSE06 with spin–orbit coupling, r²SCAN's mean masses were 8% off for the electrons of 12 semiconductors and 13% off for the holes of nine, which were mostly too light."}, "notes": ["A carrier's mass is the harmonic mean over directions.", "The distance to the next band is the least at one k-point, among the states within 0.1 eV of the edge.", "Spin–orbit coupling on its heavy atoms can change the masses markedly.", "Spin–orbit coupling splits a degenerate valence top, and can make the holes' density-of-states mass lighter.", "The remaining notes are on the crystal's structure and ground state.", "r²SCAN+rVV10 puts Cu's and Ag's filled d levels too high, so such a compound's gap is typically 0.6 to 1.1 eV too narrow, and can close.", "With spin–orbit coupling a gap in r²SCAN+rVV10 is usually too narrow, so it needn't be nearer the real one than the gap without."], "structure": {"cell": {"a": 4.551, "c": 7.538}, "sites": [["Ag", "2d", "1/3", "2/3", 0.392], ["Ca", "1a", 0, 0, 0], ["Te", "2d", "1/3", "2/3", 0.7676]], "relaxed_in": "r²SCAN+rVV10", "starting_structure": "a calculated one from the Alexandria database"}, "values": {"electron_mass_mₑ": 0.17, "electron_masses_by_direction_mₑ": {"in the ab plane": 0.19, "along c": 0.13}, "electron_density_of_states_mass_mₑ": 0.16, "effective_density_of_conduction_states_at_300_K_per_cm3": 1.6e+18, "conduction_bottom_at": "Γ", "distance_to_the_next_conduction_band_eV": 1.04, "hole_mass_mₑ": 0.53, "hole_masses_by_direction_mₑ": {"in the ab plane": 0.49, "along c": 0.65}, "hole_density_of_states_mass_mₑ": 1.0, "effective_density_of_valence_states_at_300_K_per_cm3": 2.7e+19, "valence_top_at": "Γ", "distance_to_the_next_valence_band_eV": 0.0}, "ground_state": {"method": "r²SCAN+rVV10", "program": "dft", "energy_above_hull_meV_per_atom": 23, "magnetic_order": "none"}, "notes_on_the_results": {"notes": ["Two bands meet at the valence top."]}, "run_times": {"this_property": ["r²SCAN+rVV10 single point with band energies, 3 runs (5 atoms, 75 k-points): from 6 s (bands at 1 k-point) to 11 s (bands at 120 k-points) on 4 vCPUs (AMD EPYC), summing to 26 s.", "r²SCAN+rVV10 single point with band energies, 4 runs (5 atoms, 75 k-points): from 5 s (bands at 253 k-points) to 7 s (bands at 320 k-points) on 16 vCPUs (AMD EPYC), summing to 24 s.", "BoltzTraP2, band interpolation and Boltzmann transport (5 atoms, 4 bands, 649 irreducible k-points): 27 s on 4 vCPUs (AMD EPYC).", "Together these used 9.9 vCPU-minutes."]}}